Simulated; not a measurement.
{"formula": "InAs", "space_group": "F-43m", "property": "a dopant's or impurity's charge states, levels and formation energy", "of": {"defect": "Mg on In's site"}, "series": ["Guests on In's site in InAs (F-43m)", "Mg on In's site in different crystals"], "results": {"r²SCAN+rVV10": {"method": {"name": "r²SCAN+rVV10 supercell at one k-point, searched from several starting structures in PBEsol, corrected for its size, and set against HSE06's band edges, with the energies of the states that are stable or nearly so from a larger supercell of 128 atoms at four k-points", "program": "VASP 6.6.1 for the supercells and the alignment of the band edges, and our DFT code for the host's permittivities, gap in HSE06 and competing phases, with our own scripts for the search, the relaxations and the size correction", "known_error": "As it's run here, 23 levels of single acceptors were 0.20 eV from measured ones on average, or 48% of their mean depth, and mostly too deep. It gave no value for 1 more, which may be the harder ones. For impurities of all sorts it missed our pass mark in Ge, since it lacked over a fifth of the levels and it often mistook the change from one guest to another: 29 levels were 24% of the gap off on average, and mostly too high. The tests of the method as it's run here weren't blind: the calculation, and our rules for which values count, were refined after results on those cases had been seen, though nothing was fitted to them. With earlier builds and no larger supercell, a blind test missed our pass mark on 15 acceptors, whose depths were 0.20 eV from measured ones on average (75% of the mean depth), and mostly too large. Formation energies were checked only for 8 interstitial 3d metals in Si, and were 0.43 eV (16%) from measured ones on average, and mostly too low.", "formation_energies": "They are VASP's, all raised by 0.03 eV, which is our DFT code's difference from it on single points at a charge of −1, each with its own elements. That is because VASP's PAW files here are lighter."}, "values": {"host_band_gap_in_HSE06_eV": 0.43, "stable_charges": [0, -1], "transition_levels": [{"charges": "0/-1", "rests_on": "a hydrogen-like model with r²SCAN's band mass", "above_valence_band_eV": 0.02, "below_conduction_band_eV": 0.4, "kind": "shallow acceptor"}], "formation_energy_with_fermi_level_at_valence_band_top_eV": {"0": 0.84, "-1": 0.86}, "formation_energy_with_fermi_level_in_mid_gap_eV": 0.65, "growth_for_these_energies": {"favours_the_defect": "most", "chemical_potentials_from_elements_at_0_K_eV": {"Mg": -1.26, "In": -0.66}, "in_equilibrium_with": ["solid MgAs₄ from the Materials Project", "solid Mg₃As₂ from the Materials Project"]}}, "bader_charges": {"method": "Bader's partition of r²SCAN+rVV10's density in our DFT code, on VASP's structures and spins, in units of e. They are usually much smaller than formal charges.", "by_the_cell's_charge": {"−1": {"guest": 1.59, "atom_that_it_replaces": 0.84, "nearest_neighbours": [{"element": "As", "count": 4, "mean_charge": -1.09, "in_the_perfect_crystal": -0.84}]}}}, "second_code": {"method": "Our DFT code repeated the stable states in r²SCAN+rVV10 as single points on VASP's structures and spins, with its own PAW files and its own energies of the elements. It then searched each for a lower electronic state, with the spin free and the atoms held. The structures, the band edges, any change in a larger supercell and any hydrogen-like estimate are taken from the first calculation, so those aren't checked.", "formation_energy_from_the_elements_in_mid_gap": {"VASP_eV": 0.02, "dft_eV": 0.05}, "search_by_charge": {"−1": "It found no state more than 0.05 eV lower."}}}, "HSE06": {"method": {"name": "HSE06 supercell at one k-point, with the atoms relaxed from where r²SCAN+rVV10 left them after a search in PBEsol, and corrected for its size, with r²SCAN+rVV10's changes of energy in a larger supercell of 128 atoms at four k-points", "program": "Our DFT code, after the semilocal runs in VASP 6.6.1, with our own scripts for the search, the relaxations and the size correction", "known_error": "As it's run here, 22 levels of single acceptors were 0.12 eV from measured ones on average, or 29% of their mean depth. It gave no value for 2 more, which may be the harder ones. For impurities of all sorts it missed our pass mark in Ge, since it lacked over a fifth of the levels and it often mistook the change from one guest to another: 30 levels were 24% of the gap off on average, and mostly too high. The tests of the method as it's run here weren't blind: the calculation, and our rules for which values count, were refined after results on those cases had been seen, though nothing was fitted to them."}, "values": {"host_band_gap_eV": 0.43, "stable_charges": [0, -1], "transition_levels": [{"charges": "0/-1", "rests_on": "a hydrogen-like model with r²SCAN's band mass", "above_valence_band_eV": 0.02, "below_conduction_band_eV": 0.4, "kind": "shallow acceptor"}]}}, "DD-RSH-CAM": {"method": {"name": "DD-RSH-CAM supercell at one k-point, with the atoms relaxed from where r²SCAN+rVV10 left them after a search in PBEsol, and corrected for its size, with r²SCAN+rVV10's changes of energy in a larger supercell of 128 atoms at four k-points", "program": "Our DFT code, after the semilocal runs in VASP 6.6.1, with our own scripts for the search, the relaxations and the size correction", "known_error": "As it's run here, 20 levels of single acceptors were 0.53 eV from measured ones on average, or 122% of their mean depth, and mostly too deep. We count that as a miss. It gave no value for 4 more, which may be the harder ones. For impurities of all sorts it missed our pass mark in Ge, since it lacked over a fifth of the levels and it often mistook the change from one guest to another: 30 levels were 23% of the gap off on average, and mostly too high. The tests of the method as it's run here weren't blind: the calculation, and our rules for which values count, were refined after results on those cases had been seen, though nothing was fitted to them."}, "values": {"host_band_gap_eV": 0.53, "stable_charges": [0, -1], "transition_levels": [{"charges": "0/-1", "rests_on": "a hydrogen-like model with r²SCAN's band mass", "above_valence_band_eV": 0.02, "below_conduction_band_eV": 0.51, "kind": "shallow acceptor"}]}}}, "agreement": "The functionals r²SCAN+rVV10, HSE06 and DD-RSH-CAM agree that this defect can turn negative (an acceptor level), and that it is stable at a charge of 0 and −1. A level counts here however deep it is, and needn't dope the crystal. The one level that can be compared is (0/−1): r²SCAN+rVV10, HSE06 and DD-RSH-CAM make it shallow by the same hydrogen-like model, and differ by 1% of the gap. These results aren't independent: the hybrids start from r²SCAN+rVV10's structures and spins, or from each other's, and try no other charge, and r²SCAN+rVV10 takes HSE06's band edges.", "formation_energy_from_the_elements_in_mid_gap": {"about": "The guest comes from its element at 0 K, and any atom that it replaces returns to its own, so no compound limits their chemical potentials. The Fermi level is in the middle of HSE06's gap, and each method has its own lowest charge there. The elements have r²SCAN's structures and magnetic orders in each method, but for weak moments and moves worth under 0.05 eV, and any change that r²SCAN found in a larger supercell is added in each. Unless it's noted otherwise, the r²SCAN and rev-vdW-DF2 values are VASP's, shifted by our DFT code's difference from it on single points in r²SCAN. The HSE06 value comes from the same code and supercells as its levels, with no dispersion forces. The rev-vdW-DF2 value comes from single points in VASP on r²SCAN's structures and spins, at each charge within 0.5 eV of the lowest in r²SCAN. HSE06's and rev-vdW-DF2's formation energies haven't been checked against measurements.", "r²SCAN+rVV10": {"program": "VASP, shifted towards our DFT code", "charge": -1, "energy_eV": 0.05}, "HSE06": {"program": "our DFT code", "charge": -1, "energy_eV": 0.12, "by_charge_with_fermi_level_at_valence_band_top_eV": {"−1": 0.34}}, "rev-vdW-DF2": {"program": "VASP, shifted towards our DFT code", "charge": -1, "energy_eV": -0.12}, "agreement": {"on_the_sign": "they disagree", "spread_eV": 0.24}}, "explaining_quantities": {"about": "These are for the first supercell, and the charges that came out stable, except those whose energy is only an estimate. Each functional relaxes from the last one's structure, and stops once it's predicted to gain under 8 meV more (16 in r²SCAN, after its first step), so distances may be a few hundredths of an Å off its own minimum, or still the last one's. One k-point can split bonds that should be equal, by as much as 6% for a soft centre in a narrow gap, and so a splitting of that size doesn't show a real distortion. A guest's move off its site may be false too. Orbitals are Kohn–Sham ones at the supercell's one k-point, which misses the band edges, and count from that functional's own valence-band top with no correction for the cell's charge, so they aren't transition levels. The nearest atoms needn't all be bonded.", "host_band_edges_on_r²SCAN+rVV10's_structure_with_the_mean_potentials_aligned": {"r²SCAN+rVV10": {"valence_band_top_eV": 0.0, "conduction_band_bottom_eV": 0.13}, "HSE06": {"valence_band_top_eV": -0.16, "conduction_band_bottom_eV": 0.26}}, "host_static_permittivity_in_HSE06_principal_values": [14.7, 14.7, 14.7], "r²SCAN+rVV10": {"moments_and_shares": "within VASP's atomic spheres", "nearest_atoms_of_the_replaced_atom_Å": {"As": [2.63, 2.63, 2.64, 2.64]}, "by_charge": {"-1": {"no_atom_moved_in_this_functional": true, "nearest_atoms_Å": {"As": [2.56, 2.57, 2.57, 2.57]}, "guest_off_its_site_Å": 0.05, "largest_move_of_a_host_atom_Å": 0.1, "the_cell's_moment_μB": 0, "highest_filled_orbital": {"eV": -0.05, "percent_on_the_guest": 0}, "lowest_empty_orbital": {"eV": 1.59, "percent_on_the_guest": 0}}}}, "HSE06": {"moments_and_shares": "Hirshfeld's and Voronoi's, in our DFT code", "nearest_atoms_of_the_replaced_atom_Å": {"As": [2.63, 2.63, 2.64, 2.64]}, "by_charge": {"-1": {"nearest_atoms_Å": {"As": [2.58, 2.58, 2.58, 2.59]}, "guest_off_its_site_Å": 0.05, "largest_move_of_a_host_atom_Å": 0.08, "the_cell's_moment_μB": 0, "highest_filled_orbital": {"eV": -0.11, "percent_on_the_guest": 1}, "lowest_empty_orbital": {"eV": 1.99, "percent_on_the_guest": 0}}}}, "DD-RSH-CAM": {"moments_and_shares": "Hirshfeld's and Voronoi's, in our DFT code", "nearest_atoms_of_the_replaced_atom_Å": {"As": [2.63, 2.63, 2.64, 2.64]}, "by_charge": {"-1": {"no_atom_moved_in_this_functional": true, "nearest_atoms_Å": {"As": [2.56, 2.57, 2.57, 2.57]}, "guest_off_its_site_Å": 0.05, "largest_move_of_a_host_atom_Å": 0.1, "the_cell's_moment_μB": 0, "highest_filled_orbital": {"eV": -0.09, "percent_on_the_guest": 1}, "lowest_empty_orbital": {"eV": 2.08, "percent_on_the_guest": 0}}}}}, "structure": {"host": {"relaxed_in": "r²SCAN+rVV10", "relaxed_by": "our DFT code", "cell": {"a": 6.082}, "sites": [["In", "4a", 0, 0, 0], ["As", "4c", 0.25, 0.25, 0.25]], "starting_structure": "a measured one from the Crystallography Open Database"}, "defect_in_r²SCAN+rVV10": {"supercell_vectors_Å": [[9.123, 0.0, -9.123], [0.0, 9.123, -9.123], [9.123, 9.123, 0.0]], "the_16_nearest_atoms_from_the_guest_by_charge_Å": {"-1": [["As", 1.46, 1.52, 1.46], ["As", -1.46, 1.52, -1.46], ["As", -1.5, -1.45, 1.51], ["As", 1.51, -1.44, -1.49], ["In", -3.02, -2.98, 0.04], ["In", 0.05, -2.98, -3.02], ["In", 3.04, -2.97, -0.02], ["In", -0.03, -2.97, 3.04], ["In", -3.01, 0.08, -3.01], ["In", 3.02, 0.1, 3.02], ["In", -3.03, 0.02, 3.03], ["In", 3.04, 0.02, -3.02], ["In", 0.03, 3.06, 3.01], ["In", -0.02, 3.06, -3.01], ["In", -3.01, 3.06, -0.03], ["In", 3.02, 3.07, 0.04]]}}}, "notes": {"on all the methods": ["Charges from +1 to −1 were calculated, in a supercell of 54 atoms whose images lie 12.9 Å apart. There, at one mean-value k-point, away from Γ, VASP relaxed twelve defect structures with PBEsol, and then, with r²SCAN+rVV10, the best at each charge that the defect held. A relaxation stops, often at its first step in the second functional, once it is predicted to gain under 4 meV more in the first or 8 meV in the second (16 after its first step), and that gain is counted. One that runs out of steps may have up to 50 meV left. The size correction (after Kumagai and Oba) uses a static permittivity of 14.7, from our DFT code's perturbation theory with HSE06. Of the structures in PBEsol, 4 began from random distortions, at a charge of −1. Where PBEsol left other forms near the best there, the lowest few were relaxed in r²SCAN+rVV10 too. That stage found no clearly lower state that is counted.", "Only the nearest neighbours are listed, so longer bonds may be left out.", "Every value leaves out spin–orbit coupling, which in r²SCAN+rVV10 narrows the host's gap by 0.11 eV (80%).", "The host was relaxed with its symmetry kept. On a coarser k-mesh that both codes took, VASP's gap with the supercell's PAW files differs from our DFT code's in HSE06 by −0.006 eV (−1.5%), and in DD-RSH-CAM by −0.042 eV (−7.8%). The conduction-band bottom is set by our DFT code's gap, so depths below it from VASP's cells would change by as much against VASP's own.", "DD-RSH-CAM's share of exact exchange comes from the electronic permittivity in HSE06, since r²SCAN nearly closes the gap, and wasn't made self-consistent. Fitted to the screening in the random-phase approximation on r²SCAN's bands, its inverse range is 1.17 Å⁻¹.", "Spin–orbit coupling closes the host's gap in r²SCAN, or nearly does, and may invert its bands, so that gap's change may understate how far the edges move.", "The search can still miss a lower structure. In 91 settled defects of a random sample, twelve further random starting structures at each charge that they held lowered the least energy at some Fermi level by over 0.1 eV in 11, in r²SCAN's first supercell. The median of those falls was 0.4 eV (17% of the gap), and the largest 1.9 eV. Counting unstable charges too, 27 of 424 states fell by over 0.1 eV. This record's values include no such further random structures.", "To scale any error here, 0.1 eV is 23% of this crystal's gap in HSE06. The tests and other runs of ours that the methods' notes cite mostly used earlier builds of the programs."], "on r²SCAN+rVV10": ["Aligned by the mean electrostatic potential, HSE06's valence-band top lies 0.16 eV below r²SCAN+rVV10's, and its conduction-band bottom 0.14 eV above r²SCAN+rVV10's, whose gap is 0.13 eV with the supercell's settings. Unless it is said below, a deep level stays put while those edges move, so its depth changes by that edge's shift.", "With r²SCAN+rVV10, VASP also relaxed the states that are stable or nearly so in a larger supercell, of 128 atoms whose images lie 17.2 Å apart, and corrected them likewise. That changed their energies by 0.00 eV at −1. In that cell they and the perfect crystal were last relaxed with four k-points in place of one, which by itself changed their energies by up to 0.01 eV. The results include those changes, while the structures are the first cell's. Any other charge takes the change of the nearest one that was repeated. Counting from the valence-band top, the first cell alone gave (0/−1) shallow, about 0.023 eV from the valence-band top by a hydrogen-like model.", "The level (0/−1) is shallow: no deeper state of its hole was found by a search that began in PBEsol, and a hydrogen-like model with a calculated band mass of 0.37 free-electron masses binds it by roughly 0.023 eV.", "At a charge of −1, it has 4 As at 2.57 Å, where In had 4 As at 2.63 Å.", "The chemical potentials rest on energies at 0 K in r²SCAN+rVV10, by our DFT code, of the elements, the host and any competing phases, each relaxed within its symmetry and searched for lower magnetic states in small cells. Those phases were picked from lists of known and predicted crystals by earlier calculations and learned potentials' estimates, so one may have been missed. Unmeasured cells that seem to be only the host with a little of the guest weren't counted."], "on HSE06": ["Our DFT code then relaxed the perfect cell and two of the defect's structures in HSE06, on the same lattice but without dispersion forces. The perfect cell's atoms hardly moved. The valence-band top is the perfect cell's highest level, moved by HSE06's step from its k-point to the true top, and the gap of 0.4 eV is HSE06's by our DFT code.", "At each structure's end our DFT code searched for a lower electronic state, with the net spin free. The atoms were held in that search, so it can miss a state that is lower only once they have moved. For the states that count it found none more than 0.03 eV lower.", "With r²SCAN+rVV10, VASP also relaxed the states that are stable or nearly so in a larger supercell, of 128 atoms whose images lie 17.2 Å apart, and corrected them likewise. That changed their energies by 0.00 eV at −1. In that cell they and the perfect crystal were last relaxed with four k-points in place of one, which by itself changed their energies by up to 0.01 eV. HSE06 wasn't run in that cell, and its energies at those charges are given the same changes. Any other charge takes the change of the nearest one that was repeated.", "As the Fermi level rises through the gap, the defect's charge goes from 0 to −1. (0/−1) is shallow: no deeper state of its hole was found, and a hydrogen-like model with a calculated band mass of 0.37 free-electron masses binds it by roughly 0.023 eV. No positive state was found to be stable in the gap.", "Counting from the valence-band top, the study from r²SCAN+rVV10's energies, in the same gap, has (0/−1) shallow, about 0.023 eV from the valence-band top by a hydrogen-like model.", "At a charge of −1, it has 4 As at 2.58 Å, where In had 4 As at 2.63 Å.", "In HSE06 some of the charge is in a band at a charge of 0, so that state is left out.", "The defect's own relaxation in HSE06 gained 0.01 eV at −1.", "These further numbers aren't settled. A state at a charge of 0 isn't counted, since some of the charge is in a band. If it is counted, then by HSE06's own states, at 0 and −1, (0/−1) lies 0.07 eV above the valence-band top. The energy of so spread a hole depends on the cell. At its one k-point, the perfect crystal's highest filled level lies 0.16 eV below the valence-band top, and the hole gains up to 0.09 eV by exchange with itself.", "A shallow level's depth isn't the hybrid's own, since the model takes the mass and permittivity that the study in r²SCAN used."], "on DD-RSH-CAM": ["Our DFT code then relaxed the perfect cell and two of the defect's structures in DD-RSH-CAM, on the same lattice but without dispersion forces. The perfect cell's atoms hardly moved. The valence-band top is the perfect cell's highest level, moved by DD-RSH-CAM's step from its k-point to the true top, and the gap of 0.5 eV is DD-RSH-CAM's by our DFT code. DD-RSH-CAM's share of exact exchange falls from 100% at short range to 8% at long range, which is the inverse of the crystal's electronic permittivity, and is half way between at 0.4 Å.", "At each structure's end our DFT code searched for a lower electronic state, with the net spin free. The atoms were held in that search, so it can miss a state that is lower only once they have moved. For the states that count it found none more than 0.03 eV lower.", "With r²SCAN+rVV10, VASP also relaxed the states that are stable or nearly so in a larger supercell, of 128 atoms whose images lie 17.2 Å apart, and corrected them likewise. That changed their energies by 0.00 eV at −1. In that cell they and the perfect crystal were last relaxed with four k-points in place of one, which by itself changed their energies by up to 0.01 eV. DD-RSH-CAM wasn't run in that cell, and its energies at those charges are given the same changes. Any other charge takes the change of the nearest one that was repeated.", "As the Fermi level rises through the gap, the defect's charge goes from 0 to −1. (0/−1) is shallow: no deeper state of its hole was found, and a hydrogen-like model with a calculated band mass of 0.37 free-electron masses binds it by roughly 0.023 eV. No positive state was found to be stable in the gap.", "Counting from the valence-band top, the study from r²SCAN+rVV10's energies, in HSE06's gap of 0.4 eV, has (0/−1) shallow, about 0.023 eV from the valence-band top by a hydrogen-like model.", "At a charge of −1, it has 4 As at 2.57 Å, where In had 4 As at 2.63 Å.", "In DD-RSH-CAM some of the charge is in a band at a charge of 0, so that state is left out.", "The defect's own relaxation in DD-RSH-CAM gained 0.00 eV at −1.", "These further numbers aren't settled. A state at a charge of 0 isn't counted, since some of the charge is in a band. If it is counted, then by DD-RSH-CAM's own states, at 0 and −1, (0/−1) lies 0.14 eV above the valence-band top. The energy of so spread a hole depends on the cell. At its one k-point, the perfect crystal's highest filled level lies 0.14 eV below the valence-band top, and the hole gains up to 0.14 eV by exchange with itself.", "A shallow level's depth isn't the hybrid's own, since the model takes the mass and permittivity that the study in r²SCAN used."]}, "run_times": ["HSE06 single point, with a search for lower states, in our DFT code (54 atoms): 202 s on 8 vCPUs (AMD EPYC).", "HSE06 relaxation, with a search for lower states, in our DFT code (54 atoms): 110 s on 8 vCPUs (AMD EPYC).", "HSE06 band edges of the host in our DFT code (2 atoms): 5 s on 16 vCPUs (AMD EPYC).", "HSE06 relaxation, with a search for lower states, in our DFT code, 2 runs (54 atoms): 13 to 19 s each on one H200.", "DD-RSH-CAM single point, with a search for lower states, in our DFT code (54 atoms): 654 s on 8 vCPUs (Intel Xeon).", "DD-RSH-CAM relaxation, with a search for lower states, in our DFT code (54 atoms): 127 s on 8 vCPUs (AMD EPYC).", "DD-RSH-CAM band edges of the host in our DFT code (2 atoms): 8 s on 16 vCPUs (AMD EPYC).", "DD-RSH-CAM relaxation, with a search for lower states, in our DFT code, 2 runs (54 atoms): 24 to 41 s each on one H200.", "HSE06 single point of a reference in our DFT code, 2 runs (1 to 2 atoms): 15 to 17 s each on 8 vCPUs (AMD EPYC).", "r²SCAN+rVV10 single point, with a search for lower states, in our DFT code, 2 runs (54 atoms): 46 to 123 s each on 8 vCPUs (AMD EPYC, Intel Xeon).", "r²SCAN+rVV10 single point of a reference in our DFT code, 2 runs (1 to 2 atoms): 3 to 4 s each on 8 vCPUs (AMD EPYC)."]}